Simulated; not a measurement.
{"formula": "C26H19N3O6", "space_group": "C2", "property": "refractive index and optical absorption", "method": {"name": "r²SCAN+rVV10 by independent particles, moved to HSE06's gap, without excitons, local fields, phonons or spin–orbit coupling", "program": "dft", "known_error": "In our tests on three crystals of molecules or rare-gas atoms the refractive index was 6 to 9% too high, partly because their relaxed cells are denser than the measured ones."}, "notes": ["Local fields, which are strong in a molecule or a molecular ion, would lower the index most along its bonds, and can halve the birefringence, though they hardly changed a carbonate's.", "The onsets rest on HSE06's gap, which is too narrow in such crystals, and leave out excitons, which lower a real edge and so take back much of that error, or reverse it. In our two tests, that gap lay 0.3 and 0.4 eV above the measured edge of absorption.", "Coordinates of k are in the reciprocal axes of the conventional cell.", "The remaining notes are on the crystal's structure and ground state.", "In a crystal of molecules, the gap in r²SCAN+rVV10 was typically 35 to 45% narrower than by G₀W₀ in our tests."], "structure": {"cell": {"a": 23.417, "b": 12.637, "c": 3.639, "beta": 96.24}, "sites": [["C", "2a", 0, 0, 0], ["C", "2a", 0, 0.2188, 0], ["C", "4c", 0.0274, 0.5263, 0.941], ["C", "4c", 0.0273, 0.7141, 0.9411], ["C", "4c", 0.0451, 0.8251, 0.8937], ["C", "4c", 0.0472, 0.0539, 0.173], ["C", "4c", 0.0471, 0.164, 0.1717], ["C", "4c", 0.0556, 0.621, 0.8808], ["C", "4c", 0.0975, 0.2208, 0.3645], ["C", "4c", 0.1981, 0.5155, 0.5934], ["C", "4c", 0.2083, 0.9958, 0.0826], ["C", "4c", 0.222, 0.8912, 0.0151], ["C", "4c", 0.2239, 0.3541, 0.8534], ["C", "4c", 0.251, 0.5592, 0.7168], ["H", "2a", 0, 0.3042, 0], ["H", "4c", 0.0484, 0.4518, 0.8968], ["H", "4c", 0.0832, 0.0114, 0.3148], ["H", "4c", 0.0981, 0.6218, 0.7884], ["H", "4c", 0.1295, 0.3603, 0.4871], ["H", "4c", 0.1655, 0.561, 0.4268], ["H", "4c", 0.1668, 0.0281, 0.9794], ["H", "4c", 0.1911, 0.8398, 0.8615], ["H", "4c", 0.2104, 0.2732, 0.8954], ["H", "4c", 0.239, 0.14, 0.3513], ["O", "4c", 0.0881, 0.8584, 0.7771], ["O", "4c", 0.0923, 0.3247, 0.354], ["O", "4c", 0.139, 0.1741, 0.5195], ["N", "2a", 0, 0.8879, 0], ["N", "4c", 0.1846, 0.4152, 0.6615]], "relaxed_in": "r²SCAN+rVV10", "starting_structure": "a measured one from the Crystallography Open Database"}, "values": {"refractive_index_at_long_wavelengths": 1.78, "electronic_permittivity": 3.17, "refractive_index_at_589_nm": 1.84, "refractive_index_at_589_nm_by_polarisation": {"at 8° from c": 1.6, "nearly perpendicular to the bc plane": 1.92, "along b": 1.97}, "birefringence_at_long_wavelengths": 0.325, "birefringence_at_589_nm": 0.364, "abbe_number": 19, "onset_of_direct_absorption_at_1_per_μm_eV": 3.83, "onset_above_band_gap_eV": 0.69, "onset_of_direct_absorption_at_10_per_μm_eV": 4.36, "direct_absorption_at_589_nm_per_μm": 0, "efficiency_of_an_ideal_solar_cell_0.5_μm_thick_by_direct_absorption_percent": 0.4}, "ground_state": {"method": "r²SCAN+rVV10", "program": "dft", "energy_above_hull_meV_per_atom": 211, "magnetic_order": "none"}, "notes_on_the_results": {"notes": ["Every transition is moved up by 0.76 eV, which makes the least direct gap 3.15 eV, as in HSE06. That is also its band gap.", "The transition across r²SCAN+rVV10's least direct gap, at the zone-boundary point k = (0.5, 0.5, 0), is forbidden or nearly so: its Kane energy 2|p|²/m is under 0.01 eV. The first transition at that point whose mean Kane energy is 1 eV or more lies 1.36 eV higher.", "Direct absorption that is under 1 per μm, but can still matter in a thick piece, begins at the least direct gap of 3.15 eV.", "Some polarisation reaches 1 per μm at 3.81 eV, and at 4.42 eV all of them do, a spread of 0.62 eV. The first polarisation lies at 33° from a and the last at 32° from c, 83° apart.", "Up to 10 eV, the mean ε₂, smoothed by 0.1 eV, has 5 peaks, of which the lowest in energy and the most prominent are 4.6 at 5.7 eV, 4.3 at 6.3 eV, 2.4 at 6.8 eV and 0.98 at 8.9 eV.", "Sunlight (AM1.5G) offers 1.2 mA/cm² above the band gap of 3.15 eV, of which a film 500 nm thick on a mirror, with no reflection at its front, absorbs 0.1. With only the radiative loss of a perfect absorber with that gap, a film's efficiency would be 0.4%.", "The remaining notes are on the crystal's structure and ground state.", "Its volume ends 7% smaller than in the measured structure from which it began. The calculation leaves out thermal and zero-point expansion."]}, "run_times": {"this_property": ["HSE06 single point with band energies (54 atoms, 21 k-points, bands at 5 k-points): 49 s on 16 vCPUs (AMD EPYC).", "r²SCAN+rVV10 single point with independent-particle optics (54 atoms, 40 k-points, 20-point k-mesh for the optics, 217 bands, k·p interpolation between the k-points): 76 s on 16 vCPUs (AMD EPYC).", "r²SCAN+rVV10 single point with independent-particle optics (54 atoms, 40 k-points, 1 k-point for the optics, 70 empty bands): 51 s on 16 vCPUs (AMD EPYC).", "Together these used 47 vCPU-minutes."]}}